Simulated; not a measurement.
{"material": "amorphous SiO₂/largely crystalline HfO₂ with an oxide layer of Th, at 10.9×10¹⁴ cations/cm²", "family": "thinner and thicker dipole layers between amorphous silica and largely crystalline hafnia", "design": {"dopant": "Th", "codopant": null, "share": 50, "cations": 12}, "added_cations_1e14_per_cm2": {"Th": 10.88}, "method": "Learned potentials made this structure. NEP89 quenched the two films, and PET-MAD relaxed them, and then, with every mass set to 25 u, melted the middle of the stack at 5000 K, held it at 3200 K for 4.5 ps, cooled it to 1400 K in 9 ps and then to 100 K, and relaxed it. r²SCAN at 500 eV (PAW, Γ point, dipole correction) then relaxed it for up to 12 steps, towards 0.12 eV/Å. Atoms tagged 0 stayed where the potentials put them, and those tagged 2 moved as one body. The undoped stacks' and crystalline oxides' values were calculated beforehand in the DFT code, with the same PAW files. A threshold shift is the vacuum step of a blank, which is the same stack with a layer of HfO₂, less this stack's. The blank's layer has as many cations as this one. What HSE06 adds to the blank is taken from a blank with eight. No cell was tested for whether bonds still join the silica to the hafnia.", "check_against_measurements": "At this dose the method failed its check. With La, Al and Y, mean shifts from the blank were 0.37 V off, where predicting no shift gives 0.29, though the three came out in the measured order. From the stack with no layer, which wasn't the check's zero, they were 0.20 V off. The measured values were interpolated or scaled from other doses, and the other elements and quantities are unchecked at this one. No measured shift was compared for Th.", "limits": "There is no silicon channel, gate metal or fixed charge, and the layer was put at the interface by hand. The potentials have no explicit long-range electrostatics. PET-MAD's energies favour large dipoles more than r²SCAN's do, so it probably exaggerates differences between layers. The slab's free faces can set its gap. The melt's height is fixed by an assumed volume for each oxide, which the added thickness mostly repeats.", "note": "This is one small glass. Its step scatters from glass to glass by 0.6 to 1.2 V, depending on the layer, so only the mean of many is a prediction. A state's shares are as the DFT code divides it among the atoms, and another division would give other shares.", "zero_of_the_shifts": "The blank only adds HfO₂ to HfO₂, which should shift nothing, yet its vacuum step lies 0.41 ± 0.05 V from that of the stack with no layer, for an unknown cause. So the zero of these shifts is unsure by about that much, and those from the blank were mostly more negative than the measured ones.", "threshold_shift_of_all_cells_V": {"mean": -0.515, "standard_error": 0.069, "cells": 127, "mean_from_the_stack_with_no_layer": -0.105}, "r2SCAN": {"vacuum_step_hafnia_less_silica_eV": -1.83, "slab_gap_eV": 3.994, "highest_filled_state_shares": {"O": 0.9, "Si": 0.0, "Hf": 0.01, "Th": 0.09}, "lowest_empty_state_shares": {"O": 0.4, "Si": 0.0, "Hf": 0.6, "Th": 0.0}, "threshold_shift_V": 0.594, "largest_force_left_eV_per_angstrom": 0.409, "dopants": {"Th": {"effective_coordination_number": 5.87, "oxygen_bond_angstrom": 2.348, "share_of_its_oxygens_on_Si": 0.33, "share_of_its_oxygens_on_Hf": 0.47}}, "Si_O_Si_bridges": 42, "oxygens_on_one_Si": 12, "O_O_bonds": 0}, "structure_from_the_learned_potentials": {"cell_angstrom": [10.5, 10.5, 31.0], "elements": "O Si O O Si Si O O O O O Si O Si O Si O O Si O O O O Si Si O Si O Si O Si O O O Si Si O O Si O O O Si O Si O Si Si Si O O O Si Si O O O Si O O O O O O O Si O O O O O O O O O Hf Hf O O O O O O O O Hf O O O O O O O Hf O O O O O O Hf Hf O O O O Hf O Hf Hf O O O Hf Hf O O O O Hf O O O Hf O Hf O O O Hf Hf Hf O Hf O Hf O Hf Hf Hf Hf O O Hf O O O Th Th O O O O O Th O Th O O Th Th Th Th O O Th O O O O O Th Th O O O O O Th O", "tags": "100000110010011000101101101111001010101110010001001100001110001000001010212211122222122112221212211112211111122111121221112122222222221111221111111111111111111111111111111111111111", "positions_angstrom": [[8.264, 9.885, 9.462], [5.124, 1.172, 6.035], [5.323, 3.706, 8.373], [8.865, 1.651, 5.738], [7.66, 2.62, 6.257], [10.136, 1.412, 6.708], [7.938, 0.539, 11.912], [3.715, 0.118, 10.503], [8.237, 4.099, 6.005], [4.528, 6.225, 8.379], [10.293, 8.694, 11.944], [8.641, 9.618, 7.865], [7.549, 8.554, 5.014], [10.067, 3.848, 14.414], [8.294, 1.093, 14.487], [0.167, 6.698, 8.399], [8.772, 8.165, 7.163], [3.753, 8.69, 8.84], [2.874, 9.979, 9.262], [9.89, 0.076, 7.587], [9.906, 4.144, 10.129], [6.522, 2.562, 13.052], [0.75, 8.021, 7.603], [9.509, 7.42, 11.272], [1.318, 9.195, 11.584], [2.434, 0.303, 7.899], [6.351, 7.372, 11.134], [7.941, 7.621, 11.446], [2.464, 3.476, 10.814], [3.233, 4.368, 9.703], [5.025, 7.752, 8.424], [9.002, 6.321, 5.195], [6.551, 1.574, 9.97], [10.246, 2.674, 7.737], [7.996, 0.788, 10.303], [6.013, 2.256, 8.57], [1.487, 9.459, 10.0], [3.163, 4.462, 6.976], [10.362, 2.73, 9.402], [3.622, 2.949, 11.803], [5.573, 8.281, 12.247], [3.552, 1.296, 5.655], [1.809, 5.321, 6.674], [6.768, 1.63, 18.761], [9.44, 5.14, 6.223], [1.423, 5.681, 8.227], [2.34, 0.419, 6.289], [10.371, 4.568, 11.645], [8.935, 7.883, 5.555], [7.305, 10.165, 7.141], [2.435, 8.205, 12.252], [1.49, 4.484, 11.675], [4.047, 4.688, 8.368], [1.264, 8.144, 6.054], [5.156, 1.198, 7.673], [0.493, 4.634, 5.953], [6.124, 7.877, 9.603], [7.194, 1.122, 13.286], [9.333, 1.655, 10.019], [9.471, 5.82, 7.701], [0.996, 1.225, 5.883], [10.416, 8.448, 5.15], [9.976, 6.088, 12.046], [2.024, 6.709, 5.807], [6.22, 2.295, 5.545], [6.49, 9.203, 6.092], [7.465, 2.416, 7.861], [5.609, 8.139, 6.948], [10.097, 7.244, 9.783], [2.268, 9.375, 5.767], [1.394, 2.5, 9.976], [5.518, 10.246, 5.358], [4.317, 5.051, 25.936], [0.094, 6.904, 20.189], [6.802, 10.3, 24.169], [8.277, 3.3, 25.556], [9.445, 6.667, 21.787], [5.306, 8.463, 22.343], [0.57, 5.114, 14.628], [1.552, 3.297, 24.17], [4.32, 8.549, 25.933], [6.799, 3.301, 24.173], [9.524, 3.309, 23.968], [4.32, 1.55, 25.934], [1.245, 8.675, 18.328], [5.687, 5.051, 24.463], [4.277, 10.302, 23.976], [5.2, 10.355, 20.207], [7.774, 4.779, 18.798], [1.552, 6.797, 24.172], [1.877, 1.545, 25.984], [9.572, 1.552, 25.922], [6.49, 6.048, 14.514], [0.438, 5.047, 24.455], [2.93, 8.134, 21.236], [7.131, 8.551, 25.984], [1.876, 5.045, 25.985], [0.297, 1.576, 22.29], [5.123, 5.01, 17.608], [3.193, 2.514, 20.371], [1.148, 2.035, 16.709], [0.442, 8.546, 24.453], [4.273, 6.802, 23.978], [8.298, 1.905, 21.661], [2.424, 5.854, 19.101], [7.776, 7.139, 20.654], [6.604, 1.361, 20.696], [5.725, 3.381, 20.389], [6.801, 5.246, 20.412], [0.442, 1.546, 24.452], [7.132, 1.549, 25.983], [1.999, 0.635, 15.413], [7.664, 10.056, 20.941], [9.379, 0.02, 21.834], [4.225, 3.47, 21.826], [1.877, 8.548, 25.984], [0.891, 8.622, 15.282], [6.801, 6.8, 24.174], [1.554, 10.298, 24.167], [3.93, 6.5, 18.081], [5.591, 5.1, 22.314], [2.933, 6.983, 16.417], [9.57, 5.052, 25.929], [1.461, 1.509, 20.161], [9.572, 8.548, 25.924], [8.278, 6.798, 25.557], [4.272, 3.305, 23.978], [9.525, 6.801, 23.968], [7.13, 5.05, 25.986], [3.022, 3.296, 25.562], [8.278, 10.298, 25.554], [5.689, 1.549, 24.462], [9.528, 10.301, 23.968], [3.024, 10.296, 25.56], [10.36, 8.606, 22.181], [9.739, 3.39, 21.877], [5.197, 1.468, 22.282], [4.144, 6.663, 21.842], [3.024, 6.796, 25.562], [5.69, 8.55, 24.462], [4.124, 10.021, 21.834], [5.192, 6.553, 20.026], [0.206, 5.118, 22.384], [1.175, 8.666, 20.31], [8.334, 4.836, 21.648], [4.546, 8.434, 18.139], [3.047, 5.029, 21.85], [4.695, 2.713, 18.014], [0.559, 4.941, 18.493], [2.316, 10.464, 21.127], [8.025, 9.817, 17.967], [7.08, 7.526, 16.905], [9.717, 3.656, 12.803], [6.414, 2.98, 16.516], [6.466, 8.206, 14.7], [4.336, 0.824, 17.136], [5.269, 4.354, 12.801], [9.711, 6.22, 17.221], [10.46, 10.392, 20.183], [10.476, 0.062, 14.263], [2.912, 9.57, 16.763], [8.167, 1.609, 16.895], [6.585, 8.691, 19.26], [0.305, 2.444, 14.816], [8.719, 3.946, 15.294], [9.595, 8.461, 16.949], [6.033, 0.04, 13.682], [8.622, 8.814, 14.895], [3.706, 5.429, 13.802], [1.538, 0.026, 12.506], [5.984, 5.814, 11.314], [2.108, 6.725, 14.334], [7.379, 5.201, 16.611], [1.814, 0.949, 18.304], [9.987, 2.855, 17.562], [0.309, 3.263, 20.182], [2.208, 3.585, 17.361], [10.078, 0.328, 16.484], [4.04, 10.035, 12.643], [4.09, 8.886, 14.656]]}, "structure_after_r2SCAN": {"cell_angstrom": [10.5, 10.5, 31.0], "elements": "O Si O O Si Si O O O O O Si O Si O Si O O Si O O O O Si Si O Si O Si O Si O O O Si Si O O Si O O O Si O Si O Si Si Si O O O Si Si O O O Si O O O O O O O Si O O O O O O O O O Hf Hf O O O O O O O O Hf O O O O O O O Hf O O O O O O Hf Hf O O O O Hf O Hf Hf O O O Hf Hf O O O O Hf O O O Hf O Hf O O O Hf Hf Hf O Hf O Hf O Hf Hf Hf Hf O O Hf O O O Th Th O O O O O Th O Th O O Th Th Th Th O O Th O O O O O Th Th O O O O O Th O", "tags": "100000110010011000101101101111001010101110010001001100001110001000001010212211122222122112221212211112211111122111121221112122222222221111221111111111111111111111111111111111111111", "positions_angstrom": [[8.283, 9.881, 9.462], [5.124, 1.172, 6.035], [5.323, 3.706, 8.373], [8.865, 1.651, 5.738], [7.66, 2.62, 6.257], [10.136, 1.412, 6.708], [7.912, 0.526, 11.886], [3.498, 0.167, 10.518], [8.237, 4.099, 6.005], [4.528, 6.225, 8.379], [10.111, 8.807, 11.767], [8.641, 9.618, 7.865], [7.549, 8.554, 5.014], [9.871, 3.782, 14.189], [7.946, 1.089, 14.353], [0.167, 6.698, 8.399], [8.772, 8.165, 7.163], [3.753, 8.69, 8.84], [2.833, 9.955, 9.237], [9.89, 0.076, 7.587], [9.901, 4.224, 10.021], [6.373, 2.618, 12.771], [0.75, 8.021, 7.603], [9.463, 7.422, 11.21], [1.131, 9.337, 11.347], [2.434, 0.303, 7.899], [6.323, 7.27, 11.02], [7.907, 7.419, 11.415], [2.413, 3.377, 10.804], [3.291, 4.284, 9.758], [5.025, 7.752, 8.424], [9.002, 6.321, 5.195], [6.528, 1.537, 9.947], [10.246, 2.674, 7.737], [7.974, 0.784, 10.266], [6.013, 2.256, 8.57], [1.374, 9.396, 9.774], [3.163, 4.462, 6.976], [10.319, 2.757, 9.379], [3.416, 2.719, 11.887], [5.531, 8.108, 12.136], [3.552, 1.296, 5.655], [1.809, 5.321, 6.674], [6.522, 1.519, 18.302], [9.44, 5.14, 6.223], [1.423, 5.681, 8.227], [2.34, 0.419, 6.289], [10.342, 4.634, 11.535], [8.935, 7.883, 5.555], [7.305, 10.165, 7.141], [2.22, 8.487, 12.186], [1.441, 4.413, 11.651], [4.047, 4.688, 8.368], [1.264, 8.144, 6.054], [5.156, 1.198, 7.673], [0.493, 4.634, 5.953], [6.182, 7.894, 9.527], [6.923, 1.164, 13.096], [9.277, 1.71, 10.022], [9.471, 5.82, 7.701], [0.996, 1.225, 5.883], [10.416, 8.448, 5.15], [10.199, 6.211, 12.007], [2.024, 6.709, 5.807], [6.22, 2.295, 5.545], [6.49, 9.203, 6.092], [7.465, 2.416, 7.861], [5.609, 8.139, 6.948], [10.04, 7.248, 9.736], [2.268, 9.375, 5.767], [1.342, 2.486, 9.92], [5.518, 10.246, 5.358], [3.901, 4.985, 25.356], [-0.23, 6.785, 19.634], [6.385, 10.234, 23.588], [7.86, 3.234, 24.975], [9.062, 6.578, 21.177], [4.918, 8.412, 21.777], [0.403, 4.964, 14.568], [1.135, 3.231, 23.589], [3.903, 8.483, 25.352], [6.382, 3.235, 23.593], [9.107, 3.243, 23.388], [3.903, 1.484, 25.353], [0.952, 8.561, 17.861], [5.27, 4.985, 23.883], [3.86, 10.236, 23.396], [4.803, 10.328, 19.651], [7.573, 4.49, 18.313], [1.135, 6.731, 23.592], [1.461, 1.479, 25.403], [9.155, 1.486, 25.341], [6.286, 5.954, 14.149], [0.022, 4.982, 23.874], [2.585, 8.062, 20.648], [6.715, 8.485, 25.404], [1.46, 4.979, 25.404], [-0.079, 1.508, 21.721], [4.936, 4.935, 17.175], [2.75, 2.411, 19.92], [1.142, 1.93, 16.047], [0.025, 8.48, 23.872], [3.856, 6.736, 23.397], [7.941, 1.829, 21.104], [2.178, 5.55, 18.591], [7.441, 7.024, 19.971], [6.233, 1.284, 20.203], [5.33, 3.28, 19.832], [6.459, 5.108, 19.812], [0.025, 1.48, 23.872], [6.716, 1.483, 25.403], [2.049, 0.565, 14.69], [7.284, 9.971, 20.421], [9.007, -0.039, 21.248], [3.824, 3.406, 21.265], [1.461, 8.482, 25.403], [0.596, 8.562, 14.841], [6.384, 6.734, 23.593], [1.138, 10.232, 23.586], [3.632, 6.33, 17.605], [5.238, 5.033, 21.736], [2.564, 6.866, 16.015], [9.154, 4.986, 25.349], [1.079, 1.427, 19.529], [9.155, 8.483, 25.344], [7.861, 6.732, 24.976], [3.855, 3.24, 23.398], [9.108, 6.735, 23.387], [6.713, 4.984, 25.406], [2.606, 3.23, 24.982], [7.861, 10.233, 24.973], [5.272, 1.484, 23.881], [9.111, 10.235, 23.387], [2.607, 10.23, 24.979], [9.974, 8.53, 21.602], [9.38, 3.319, 21.285], [4.805, 1.403, 21.749], [3.807, 6.591, 21.264], [2.607, 6.73, 24.982], [5.273, 8.485, 23.881], [3.722, 9.96, 21.249], [4.863, 6.461, 19.48], [-0.182, 5.049, 21.811], [0.814, 8.59, 19.817], [7.947, 4.761, 21.092], [4.183, 8.292, 17.682], [2.687, 4.987, 21.35], [4.454, 2.557, 17.419], [0.259, 4.873, 17.874], [1.894, 10.374, 20.558], [7.804, 9.812, 17.447], [6.756, 7.483, 16.581], [9.43, 3.838, 12.598], [6.212, 2.9, 16.06], [6.1, 8.256, 14.288], [4.24, 0.595, 16.565], [5.151, 4.471, 12.647], [9.347, 6.195, 16.77], [10.066, 10.332, 19.575], [9.982, -0.046, 13.782], [2.697, 9.464, 16.372], [8.059, 1.643, 16.614], [6.247, 8.654, 18.649], [0.075, 2.315, 14.295], [8.559, 3.787, 15.117], [9.376, 8.446, 16.526], [5.716, 0.124, 13.381], [8.343, 8.808, 14.475], [3.517, 5.56, 13.475], [1.107, 0.284, 12.094], [5.959, 5.702, 11.018], [1.783, 6.72, 13.922], [7.107, 5.186, 16.185], [1.662, 0.853, 17.724], [10.105, 2.799, 17.062], [-0.054, 3.191, 19.611], [2.37, 3.343, 16.591], [9.968, 0.277, 16.006], [3.448, 10.621, 12.81], [3.856, 8.904, 14.413]]}, "run_times": ["melt and quench of 2 cells with the learned potential PET-MAD, 64 runs (180 atoms): 2,198 to 5,347 s each on 4 vCPUs (AMD EPYC, Intel Xeon).", "r²SCAN relaxation, 127 runs (180 atoms): 214 to 1,680 s each on 16 vCPUs (AMD EPYC, Intel Xeon).", "HSE06 single point, 4 runs (180 atoms): 546 to 1,137 s each on 16 vCPUs (AMD EPYC, Intel Xeon)."]}